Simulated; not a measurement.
{"title": "GeH₃* + H* → GeH₂* + H₂(g), at two bonded surface atoms (Ge–GeH₃ and Ge–H) on otherwise H-covered Ge(110)", "sort": "elimination from an adsorbed fragment", "process": "epitaxy on Ge from the vapour, or its doping, pretreatment or contamination", "equation": "GeH₃* + H* → GeH₂* + H₂(g)", "surface": "H-covered Ge(110): unreconstructed. Each dangling bond bears H, except at the reacting site. The site is two bonded surface atoms (Ge and Ge), of which the first bears GeH₃ and the second H. In the equation, * marks a group on the surface.", "series": [{"series": "elimination from an adsorbed fragment, as the crystal changes (reaction: GeH₃* + H* → GeH₂* + H₂(g); face: (110); cover of the other sites: H; site: two bonded surface atoms)", "what_changes": "the crystal", "here": "Ge, at two bonded surface atoms (Ge–GeH₃ and Ge–H)"}, {"series": "elimination from an adsorbed fragment, as the face changes (reaction: GeH₃* + H* → GeH₂* + H₂(g); crystal: Ge; cover of the other sites: H)", "what_changes": "the face", "here": "(110), at two bonded surface atoms (Ge–GeH₃ and Ge–H)"}, {"series": "elimination from an adsorbed fragment, as the reaction changes (crystal: Ge; face: (110); cover of the other sites: H; site: two bonded surface atoms)", "what_changes": "the reaction", "here": "GeH₃* + H* → GeH₂* + H₂(g), at two bonded surface atoms (Ge–GeH₃ and Ge–H)"}], "method": {"slab": "The slab has 5 atomic layers, and was built at the bulk's r²SCAN+rVV10 lattice constants. Its lowest layer is held, as is the underside's ending of H. The top's reconstruction and cover were chosen, and weren't tested against others. For this record DFT relaxed all but the 24 held atoms of the slab's 87 (Ge₆₁H₂₆), in a periodic cell of 12.00 by 11.31 Å at 90° (1.36 nm²) that is 27.5 Å high.", "dft": "Plane-wave PAW DFT in our DFT code, with a cutoff of 510 eV (around which the plane waves fade out), a 2×2 mesh of k-points shifted from Γ by 0.5 and 0.5 of a step, Gaussian smearing of 0.02 eV and a dipole correction. Each gas is one molecule in a box, at the same cutoff. Structures were converged on r²SCAN+rVV10's own forces, to 0.03 eV/Å unless a doubt says otherwise, by our optimiser, in which a learned potential only chooses the next point. Each energy is then a single point with a search for lower electronic states, magnetic ones included. The values in HSE06-D3(BJ), rev-vdW-DF2 and RPBE are such single points on r²SCAN+rVV10's structures, and not those methods' own minima or saddles. RPBE has no dispersion term, so can put a state that dispersion binds, as it does a large adsorbed molecule, far too high. The values on a finer k-mesh are single points on the same structures. VASP 6.6.1 repeated r²SCAN+rVV10's single points, with its own PAW datasets and a cutoff of 600 eV.", "search": "Paths were searched with the potential PET-MAD (PET-MAD-S 1.6, learned from r²SCAN without spin), with D3(BJ) added. From 6 choices of reacting atoms it relaxed 95 poses with the bonds half made, tried to climb from 3 of them to saddles, and drove the bonds from 10 other starts, and found 6 paths, repeats included. The choices were of these sorts: the group's H leaves with the other site's H; the group's H leaves with the other site's H, and its Ge atom bonds to that site. One of the lowest paths was then tried in DFT. Each saddle has a negative curvature in DFT, and was followed down on both sides. A lower path, or another reaction altogether, may exist.", "clusters": "A value “on a cluster” is the slab's in HSE06-D3(BJ), plus the named method's less HSE06-D3(BJ)'s on H16Ge6, which is cut from each structure around the reacting atoms, with H on its 10 cut bonds. A gas is its own cluster. Those runs are our DFT code's, all-electron and scalar-relativistic, with the functionals in x2c-TZVPPall with added diffuse functions, and with no counterpoise correction. CCSD(T) is on restricted Hartree–Fock orbitals, with a frozen core and frozen natural orbitals, in x2c-TZVPPall, and MP2 adds the step to x2c-QZVPPall with diffuse functions, without extrapolating. Whatever the cluster leaves out, such as most of a molecule's binding by dispersion, stays the hybrid's. As a test of the cut, the change from r²SCAN+rVV10 to HSE06-D3(BJ) in the barrier differs by 0.05 eV between cluster and slab, or 3% of that value.", "zero_point_terms": "They are harmonic, from the vibrations of 12 atoms at and around the reacting bonds, with all the others held. Each is for r²SCAN+rVV10's own states, and needn't suit a method whose value is between others."}, "known_errors": ["This sort of step hasn't been checked against measurements. Where 17 of our saddles' energies from the gas were set against experiments, mostly for small molecules on silicon and metals, r²SCAN+rVV10 was off by 0.38 eV on average (70% of their mean size), and too low in 16. On the same structures the error was 0.30 eV (55%) in rev-vdW-DF2, 0.28 eV (51%) in RPBE.", "In 94 random steps of this kind, a second search with two to four times the tries found a path more than 0.1 eV lower, or one with no barrier, in 6, where barriers averaged 1.0 eV. Six slower ones hadn't ended, and neither search can find a mechanism that wasn't among its routes.", "On our structures, mostly of non-metals, VASP's single points repeated 133 of r²SCAN+rVV10's barriers to 0.008 eV on average (1% of their mean size), and 159 reaction energies to 0.012 eV (1%). A finer k-mesh moved such values by under 0.01 eV on average (under 1%), and by 0.17 eV at most.", "Energies are electronic ones, extrapolated to no smearing, with no zero-point, thermal or entropy terms and no spin–orbit coupling. They hold for this slab and coverage, and the slab's size wasn't varied for this case."], "doubts": ["Some of these results are doubtful; see the notes after them."], "reacting_bonds": {"site_and_mechanism": "the group's H leaves with the other site's H", "bonds_to_form": ["H86–H83"], "bonds_to_break": ["Ge84–H86", "Ge4–H83"]}, "outcome": "One saddle was found on the path.", "values": [{"quantity": "barrier", "definition": "The energy of the saddle less that of the surface before the step.", "eV": {"r²SCAN+rVV10": 1.93, "CCSD(T) on a cluster": 2.21, "HSE06-D3(BJ)": 1.94, "rev-vdW-DF2": 1.54, "RPBE": 1.65, "ωB97M-V on a cluster": 2.25, "r²SCAN+rVV10 on a finer k-mesh": 1.93, "r²SCAN+rVV10 in VASP": 1.91}, "agreement": "The slab's 3 methods with dispersion span 0.40 eV, or 21% of r²SCAN+rVV10's value.", "zero_point_term_to_add_eV": {"r²SCAN+rVV10": -0.11}}, {"quantity": "reverse barrier", "definition": "The energy of the saddle less that of the path's end.", "eV": {"r²SCAN+rVV10": 0.44, "CCSD(T) on a cluster": 0.33, "HSE06-D3(BJ)": 0.39, "rev-vdW-DF2": 0.54, "RPBE": 0.6, "ωB97M-V on a cluster": 0.42, "r²SCAN+rVV10 on a finer k-mesh": 0.43, "r²SCAN+rVV10 in VASP": 0.44}, "agreement": "The slab's 3 methods with dispersion span 0.15 eV, or 34% of r²SCAN+rVV10's value.", "zero_point_term_to_add_eV": {"r²SCAN+rVV10": 0.01}}, {"quantity": "reaction energy", "definition": "The energy of the products apart less that of the surface before the step. It's negative where the step releases energy. The surface after was relaxed from this path's end, and may not be in its lowest form.", "eV": {"r²SCAN+rVV10": 1.55, "CCSD(T) on a cluster": 1.94, "HSE06-D3(BJ)": 1.63, "rev-vdW-DF2": 1.05, "RPBE": 1.01, "ωB97M-V on a cluster": 1.9, "r²SCAN+rVV10 on a finer k-mesh": 1.56, "r²SCAN+rVV10 in VASP": 1.53}, "agreement": "The slab's 3 methods with dispersion agree on the sign, and span 0.58 eV, or 37% of r²SCAN+rVV10's value. RPBE, without dispersion, has the same sign as r²SCAN+rVV10.", "zero_point_term_to_add_eV": {"r²SCAN+rVV10": -0.18}}, {"quantity": "reaction energy to the lowest product found", "definition": "The same equation's energy, to the lowest product of a separate search over sites and conformers, which a learned potential proposed and DFT relaxed. No path to that product was calculated. This case's series take this value. Its route or site, before it relaxed: the group's H leaves with the other site's H, and its Ge atom bonds to that site. In it Ge4 is bonded to Ge16, Ge7, Ge84 and Ge8; Ge84 is bonded to H85, H86, Ge4 and Ge8. It's the lower of the two in r²SCAN+rVV10, but in rev-vdW-DF2 and RPBE the product of the plain reaction energy lies lower.", "eV": {"r²SCAN+rVV10": 1.46, "HSE06-D3(BJ)": 1.55, "rev-vdW-DF2": 1.31, "RPBE": 1.19, "r²SCAN+rVV10 on a finer k-mesh": 1.45, "r²SCAN+rVV10 in VASP": 1.45}, "agreement": "The slab's 3 methods with dispersion agree on the sign, and span 0.24 eV, or 16% of r²SCAN+rVV10's value. RPBE, without dispersion, has the same sign as r²SCAN+rVV10."}, {"quantity": "reaction energy before anything leaves", "definition": "The energy of the path's end less that of the surface before the step.", "eV": {"r²SCAN+rVV10": 1.49, "CCSD(T) on a cluster": 1.88, "HSE06-D3(BJ)": 1.55, "rev-vdW-DF2": 1.0, "RPBE": 1.04, "ωB97M-V on a cluster": 1.84, "r²SCAN+rVV10 on a finer k-mesh": 1.5, "r²SCAN+rVV10 in VASP": 1.47}, "agreement": "The slab's 3 methods with dispersion agree on the sign, and span 0.55 eV, or 37% of r²SCAN+rVV10's value. RPBE, without dispersion, has the same sign as r²SCAN+rVV10.", "zero_point_term_to_add_eV": {"r²SCAN+rVV10": -0.12}}, {"quantity": "desorption energy of what leaves", "definition": "The energy of the products apart less that of the path's end. It includes the surface's relaxation afterwards, and no barrier to it was searched for.", "eV": {"r²SCAN+rVV10": 0.06, "CCSD(T) on a cluster": 0.06, "HSE06-D3(BJ)": 0.08, "rev-vdW-DF2": 0.05, "RPBE": -0.03, "ωB97M-V on a cluster": 0.07, "r²SCAN+rVV10 on a finer k-mesh": 0.06, "r²SCAN+rVV10 in VASP": 0.06}, "agreement": "The slab's 3 methods with dispersion agree on the sign, and span 0.03 eV.", "zero_point_term_to_add_eV": {"r²SCAN+rVV10": -0.06}}], "rate_constants": {"about": "log₁₀ of rates in s⁻¹ over one saddle at one site, by harmonic transition-state theory. Each takes its method's energies, and r²SCAN+rVV10's quantum vibrations of the atoms that the zero-point terms cover, with those under 50 cm⁻¹ raised to that. The spread is that of the methods with dispersion. It isn't the whole error, since tunnelling, other paths, anharmonic motion and the other atoms' entropy are left out. None is given where a barrier is too low for the theory, or from a molecule that the method binds by under 3kT. They haven't been checked against measurements, and aren't rates of growth or etching.", "tables": [{"of": "From the surface before the step over the saddle.", "rates": [{"celsius": 300, "log10_per_second": {"r²SCAN+rVV10": -3.2, "CCSD(T) on a cluster": -5.7, "HSE06-D3(BJ)": -3.3, "rev-vdW-DF2": 0.2, "RPBE": -0.7, "ωB97M-V on a cluster": -6.1}, "spread_in_decades": 6.3}, {"celsius": 400, "log10_per_second": {"r²SCAN+rVV10": -0.8, "CCSD(T) on a cluster": -2.9, "HSE06-D3(BJ)": -0.8, "rev-vdW-DF2": 2.1, "RPBE": 1.4, "ωB97M-V on a cluster": -3.2}, "spread_in_decades": 5.3}, {"celsius": 500, "log10_per_second": {"r²SCAN+rVV10": 1.1, "CCSD(T) on a cluster": -0.8, "HSE06-D3(BJ)": 1.0, "rev-vdW-DF2": 3.6, "RPBE": 2.9, "ωB97M-V on a cluster": -1.0}, "spread_in_decades": 4.6}]}]}, "states": {"about": "All of these are r²SCAN+rVV10's, unless a key names another method. An atom's number is its place in the cell, and a bonded neighbour is any atom within about 1.3 times the sum of the covalent radii, which at a saddle can be a mere contact. Energies count from the surface before the step, with any arriving gas far away. An imaginary wavenumber is from DFT's curvature along a direction that the optimiser's model gave, so its size is a lower limit. Stiff vibrations are the harmonic ones above 1300 cm⁻¹, of the atoms around the reacting bonds alone. Bader's charges are left out where their basins were doubtful, and on a slab with covalent bonds between like atoms, where their signs can mislead. Löwdin's are on another scale, and are too positive by the electrons that their orbitals miss, as their mean shows. A slab's gap and edges are those of the whole thin slab at its k-points, surface states and underside included, so they aren't the material's own. Those points omit Γ, so they can overstate even the slab's gap, and serve only to compare states. Where a molecule has no bound empty level, its LUMO is a state of its box. The dipole is the whole cell's, and is positive where its positive end is on top.", "in_order": [{"state": "the surface before the step", "is": "a minimum", "energy_eV": 0.0, "lengths_Å": {"H86–H83": 3.44, "Ge84–H86": 1.53, "Ge4–H83": 1.54}, "stiff_vibrations_per_cm": [2035, 2039, 2052, 2110, 2124, 2153], "bonded_neighbours_Å": {"Ge4": "H83 1.54, Ge16 2.43, Ge7 2.43, Ge8 2.44", "H83": "Ge4 1.54", "Ge84": "H85 1.52, H86 1.53, H87 1.53, Ge8 2.43", "H86": "Ge84 1.53"}, "loewdin_charges_e": {"Ge4": 0.09, "H83": -0.03, "Ge84": 0.27, "H86": -0.03, "mean of all atoms": 0.03}, "gap_eV": {"r²SCAN+rVV10": 2.11, "HSE06-D3(BJ)": 2.47}, "band_edges_from_the_vacuum_eV": {"r²SCAN+rVV10": {"highest_filled": -4.97, "lowest_empty": -2.86}, "HSE06-D3(BJ)": {"highest_filled": -5.14, "lowest_empty": -2.67}}, "dipole_e_Å": 0.0}, {"state": "the path's start", "is": "a minimum", "energy_eV": 0.0, "lengths_Å": {"H86–H83": 3.29, "Ge84–H86": 1.53, "Ge4–H83": 1.54}}, {"state": "the saddle", "is": "a saddle", "energy_eV": 1.93, "lengths_Å": {"H86–H83": 0.81, "Ge84–H86": 2.15, "Ge4–H83": 2.26}, "angles_deg": {"Ge84–H86–H83": 128, "Ge4–H83–H86": 141}, "imaginary_wavenumber_per_cm": 177, "stiff_vibrations_per_cm": [1728, 2009, 2086, 2125, 3196], "bonded_neighbours_Å": {"Ge4": "Ge7 2.47, Ge8 2.49, Ge16 2.51", "H83": "H86 0.81", "Ge84": "H85 1.53, H87 1.53, Ge8 2.40", "H86": "H83 0.81"}, "loewdin_charges_e": {"Ge4": -0.1, "H83": 0.07, "Ge84": 0.34, "H86": 0.0, "mean of all atoms": 0.03}, "gap_eV": {"r²SCAN+rVV10": 1.11, "HSE06-D3(BJ)": 1.43}, "dipole_e_Å": 0.13}, {"state": "the path's end", "is": "a minimum", "energy_eV": 1.49, "lengths_Å": {"H86–H83": 0.74, "Ge84–H86": 3.22, "Ge4–H83": 3.17}, "stiff_vibrations_per_cm": [1394, 2004, 2093, 2118, 4363], "bonded_neighbours_Å": {"Ge4": "Ge7 2.49, Ge16 2.53, Ge8 2.54", "H83": "H86 0.74", "Ge84": "H85 1.53, H87 1.53, H81 1.67, Ge8 2.45", "H86": "H83 0.74"}, "loewdin_charges_e": {"Ge4": -0.12, "H83": 0.03, "Ge84": 0.32, "H86": 0.04, "mean of all atoms": 0.03}, "gap_eV": {"r²SCAN+rVV10": 0.85, "HSE06-D3(BJ)": 1.16}, "dipole_e_Å": 0.04, "other_bonds_since_the_reactants": "H81–Ge84 formed, and Ge11–H81 parted"}, {"state": "the surface after the step", "is": "a minimum", "stiff_vibrations_per_cm": [1394, 2003, 2090, 2115], "bonded_neighbours_Å": {"Ge4": "Ge7 2.49, Ge16 2.54, Ge8 2.54", "Ge84": "H85 1.53, H87 1.53, H81 1.66, Ge8 2.45"}, "loewdin_charges_e": {"Ge4": -0.11, "Ge84": 0.32, "mean of all atoms": 0.03}, "gap_eV": {"r²SCAN+rVV10": 0.81, "HSE06-D3(BJ)": 1.12}, "band_edges_from_the_vacuum_eV": {"r²SCAN+rVV10": {"highest_filled": -4.88, "lowest_empty": -4.07}, "HSE06-D3(BJ)": {"highest_filled": -5.0, "lowest_empty": -3.88}}, "dipole_e_Å": 0.02, "other_bonds_since_the_reactants": "H81–Ge84 formed, and Ge11–H81 parted"}, {"state": "the leaving gas", "is": "a molecule of H₂", "lengths_Å": {"H86–H83": 0.74}, "stiff_vibrations_per_cm": [4429], "bonded_neighbours_Å": {"H83": "H86 0.74", "H86": "H83 0.74"}, "loewdin_charges_e": {"H83": 0.04, "H86": 0.04, "mean of all atoms": 0.04}, "homo_lumo_gap_eV": {"r²SCAN+rVV10": 10.91, "HSE06-D3(BJ)": 11.48}}]}, "structures": {"about": "Positions in Å of the reacting groups and the atoms that hold them, with the vacuum along +z. The slab is periodic in its plane, so two bonded atoms may be printed a cell apart. The minima and saddles are r²SCAN+rVV10's.", "the path's start": "Ge4 2.02 4.25 15.18; Ge7 0.01 5.63 15.19; Ge8 4.01 5.65 15.23; Ge16 2.00 2.82 13.21; H81 6.02 9.03 16.45; H83 2.01 3.36 16.44; Ge84 4.13 6.61 17.46; H85 3.45 7.96 17.63; H86 3.45 5.60 18.38; H87 5.59 6.74 17.89", "the saddle": "Ge4 2.07 4.16 15.52; Ge7 0.10 5.62 15.21; Ge8 4.02 5.64 15.06; Ge16 2.00 2.90 13.35; H81 5.81 8.83 16.36; H83 2.78 4.75 17.58; Ge84 4.37 6.90 17.07; H85 3.49 7.99 17.69; H86 3.19 5.34 17.96; H87 5.57 6.62 17.98", "the path's end": "Ge4 2.05 4.08 15.68; Ge7 0.13 5.60 15.24; Ge8 3.98 5.67 15.21; Ge16 2.01 2.98 13.40; H81 5.49 8.54 16.18; H83 3.27 4.79 18.51; Ge84 4.69 7.28 16.92; H85 3.67 8.04 17.75; H86 3.57 5.17 19.08; H87 5.80 6.79 17.86"}, "notes_on_the_results": {"doubts": ["By the path's end, Ge11–H81 parted too. The equation doesn't show that, and the energies include it."]}, "run_times": ["relaxations with the learned potential PET-MAD and D3(BJ) (87 atoms): 23 s on 8 vCPUs (AMD EPYC).", "search for the step's paths with the learned potential PET-MAD and D3(BJ) (87 atoms): 2,590 s on 16 vCPUs (AMD EPYC).", "r²SCAN+rVV10 relaxation in our DFT code, with the learned potential PET-MAD choosing the steps, 3 runs (85 to 87 atoms): 73 to 189 s each on 16 vCPUs (AMD EPYC, Intel Xeon).", "r²SCAN+rVV10 single point in our DFT code, with a search for lower electronic states, 7 runs (85 to 87 atoms): 132 to 501 s each on 16 vCPUs (AMD EPYC, Intel Xeon).", "r²SCAN+rVV10 search for saddles and their ends in our DFT code, with the learned potential PET-MAD choosing the steps (87 atoms): 1,704 s on 16 vCPUs (AMD EPYC).", "r²SCAN+rVV10 relaxation of a molecule in our DFT code, with the learned potential PET-MAD choosing the steps (2 atoms): 22 s on 8 vCPUs (Intel Xeon).", "r²SCAN+rVV10 single point of a molecule in our DFT code, with a search for lower electronic states, 2 runs (2 atoms): 23 to 41 s each on 8 vCPUs (Intel Xeon).", "rev-vdW-DF2 single point of a molecule in our DFT code, with a search for lower electronic states (2 atoms): 99 s on 8 vCPUs (Intel Xeon).", "RPBE single point of a molecule in our DFT code, with a search for lower electronic states (2 atoms): 12 s on 8 vCPUs (Intel Xeon).", "HSE06-D3(BJ) single point of a molecule in our DFT code, with a search for lower electronic states (2 atoms): 21 s on 8 vCPUs (Intel Xeon).", "rev-vdW-DF2 single point in our DFT code, with a search for lower electronic states, 2 runs (85 to 87 atoms): 86 to 118 s each on 16 vCPUs (AMD EPYC).", "RPBE single point in our DFT code, with a search for lower electronic states, 2 runs (85 to 87 atoms): 198 to 251 s each on 16 vCPUs (Intel Xeon).", "HSE06-D3(BJ) single point in our DFT code, with a search for lower electronic states, 2 runs (85 to 87 atoms): 22 to 34 s each on one H100.", "r²SCAN+rVV10 single point in our DFT code, with a search for lower electronic states, 2 runs (85 to 87 atoms): 122 to 155 s each on 32 vCPUs (AMD EPYC).", "rev-vdW-DF2 single points on 3 structures in our DFT code, with a search for lower electronic states (87 atoms): 842 s on 16 vCPUs (Intel Xeon).", "RPBE single points on 3 structures in our DFT code, with a search for lower electronic states (87 atoms): 363 s on 16 vCPUs (AMD EPYC).", "HSE06-D3(BJ) single points on 3 structures in our DFT code, with a search for lower electronic states (87 atoms): 64 s on one H100.", "r²SCAN+rVV10 single points on 3 structures in our DFT code, with a search for lower electronic states (87 atoms): 2,186 s on 32 vCPUs (Intel Xeon).", "r²SCAN+rVV10 force constants by finite differences in our DFT code, 4 runs (85 to 87 atoms): 965 to 1,103 s each on 16 vCPUs (AMD EPYC).", "r²SCAN+rVV10 force constants by finite differences in our DFT code (2 atoms): 53 s on 8 vCPUs (Intel Xeon).", "search for the lowest product with the learned potential PET-MAD and D3(BJ) (87 atoms): 327 s on 16 vCPUs (AMD EPYC).", "ωB97M-V single point in our DFT code, with a search for lower electronic states (85 atoms): 74 s on one H100.", "single points of a molecule or a capped cluster in HSE06-D3(BJ), ωB97M-V, r²SCAN+rVV10, in a triple-zeta basis, in our DFT code, 5 runs (2 to 22 atoms): 4 to 56 s each on 8 vCPUs (Intel Xeon).", "CCSD(T) of a molecule or a capped cluster in a triple-zeta basis, with MP2 in a quadruple-zeta one, in our DFT code, 4 runs (20 to 22 atoms): 59 to 110 s each on 32 vCPUs (AMD EPYC, Intel Xeon).", "CCSD(T) of a molecule or a capped cluster in a triple-zeta basis, with MP2 in a quadruple-zeta one, in our DFT code (2 atoms): 4 s on 8 vCPUs (Intel Xeon)."]}